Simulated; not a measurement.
{"material": "amorphous Sn₆₉Si₂₃In₈ oxide", "nominal_atomic_percent": {"In": 2.7, "O": 66.22, "Si": 7.77, "Sn": 23.31}, "how_its_cells_were_made": "The learned potential PET-MAD-S 1.6 cooled 6 melts of about 99 atoms (starting temperature 3400 to 3900 K) at 75 to 85 K/ps, with its pressure corrected to DFT's, to 45% of their starting temperature, and then to 300 K in a few ps. VASP, in r²SCAN+rVV10 without spin, then relaxed each glass's atoms and volume at 0 K. Springs kept the hot anions from pairing. So fast a quench leaves more disorder than a real glass has, and the composition may really crystallise or unmix.", "cell": "Number 6 of 6. One cell's values scatter about the glass's.", "atoms_in_the_cell": {"In": 2, "O": 65, "Si": 8, "Sn": 23}, "structure": {"method": "A learned potential's quench, last relaxed in r²SCAN+rVV10 by our DFT code.", "cubic_cell_side_angstrom": 10.889, "positions_angstrom": {"In": [[2.14, 4.46, 6.53], [3.22, 2.26, 8.57]], "O": [[3.33, 0.57, 1.1], [9.06, 3.35, 6.33], [8.64, 0.83, 5.88], [6.74, 10.12, 10.62], [9.03, 0.16, 0.3], [5.3, 3.47, 1.93], [10.86, 4.4, 0.72], [2.77, 6.18, 7.46], [1.47, 3.37, 8.21], [7.22, 7.45, 0.29], [3.92, 10.61, 4.35], [7.49, 4.68, 10.28], [4.6, 8.8, 0.62], [2.38, 3.63, 1.64], [4.62, 10.47, 9.23], [10.05, 4.65, 8.77], [1.5, 10.26, 5.45], [9.34, 2.25, 9.3], [0.83, 4.94, 3.23], [5.55, 0.86, 6.59], [4.65, 3.61, 9.17], [2.17, 0.96, 9.61], [1.73, 7.33, 1.54], [8.54, 6.8, 8.52], [8.29, 0.92, 2.96], [10.21, 8.29, 0.39], [3.89, 5.99, 2.48], [6.71, 2.89, 7.9], [2.81, 8.01, 4.75], [7.24, 9.04, 6.81], [6.43, 4.22, 5.89], [6.02, 0.29, 2.22], [5.73, 8.24, 9.06], [6.74, 5.7, 2.6], [0.06, 0.74, 7.33], [4.18, 3.37, 6.78], [0.78, 1.52, 0.82], [5.94, 2.07, 4.36], [0.31, 7.71, 3.76], [6.92, 10.23, 4.47], [10.79, 2.73, 2.9], [1.34, 9.88, 0.15], [9.43, 9.59, 9.04], [5.55, 6.62, 5.11], [10.56, 10.38, 2.72], [7.96, 9.2, 2.23], [9.33, 5.54, 4.38], [0.64, 3.27, 5.75], [8.66, 2.68, 1.13], [1.58, 9.6, 8.03], [5.28, 8.49, 3.06], [2.33, 9.6, 2.86], [5.74, 5.61, 7.93], [2.97, 5.38, 4.77], [7.42, 0.26, 8.27], [0.3, 7.04, 9.06], [5.22, 5.87, 10.86], [3.09, 2.59, 4.18], [8.03, 3.47, 3.85], [4.68, 8.84, 6.34], [7.93, 7.4, 4.73], [10.12, 8.97, 6.26], [2.78, 0.96, 6.89], [6.36, 2.05, 0.15], [10.49, 6.13, 6.69]], "Si": [[1.95, 0.56, 0.23], [0.81, 3.86, 1.98], [5.35, 9.38, 10.18], [2.58, 9.62, 4.48], [10.05, 6.23, 8.26], [5.6, 4.03, 7.5], [1.46, 10.83, 7.0], [7.34, 10.46, 2.96]], "Sn": [[5.56, 6.99, 1.67], [6.3, 8.49, 5.01], [9.34, 3.9, 10.52], [4.19, 1.53, 5.36], [0.37, 8.93, 9.47], [5.65, 3.91, 10.83], [7.28, 2.24, 6.03], [10.04, 3.72, 4.52], [10.0, 1.13, 1.81], [6.77, 6.5, 9.41], [3.91, 6.94, 6.15], [5.73, 10.06, 7.62], [10.54, 2.76, 7.6], [2.02, 6.6, 3.32], [3.69, 4.07, 3.06], [4.27, 10.14, 2.22], [9.88, 7.35, 5.22], [7.75, 1.12, 9.99], [8.41, 9.08, 0.28], [8.92, 10.22, 7.13], [0.56, 8.86, 1.91], [7.26, 5.42, 4.47], [6.92, 2.36, 2.51]]}}, "density": {"method": "The volume that VASP's r²SCAN+rVV10 gave after the learned potential's quench.", "known_error": "It was 4% from the measured density (root mean square) in 45 oxide glasses and dense films.", "g_per_cm3": 5.43}, "thermal_conductivity": {"method": "Calculated by the harmonic theory of Allen and Feldman, in r²SCAN+rVV10 without spin, by our plane-wave PAW DFT code. That relaxed the cell's atoms again at its volume, to 0.003 eV/Å, and found its force constants by perturbation theory, at 500 eV and Γ. They were interpolated to 4×4×4 wavevectors, with the long-ranged forces of the Born charges. A mode's diffusivity sums its couplings to the others by the heat flux, and we gave that sum's delta function a Gaussian's standard deviation of 1.2 meV, which is four spacings of the lower half of the modes. The modes have Bose–Einstein statistics, and the structure is frozen at every temperature. Anharmonicity, the long free paths of sound waves, any electrons' heat and a film's interfaces are left out.", "known_error": "It usually reads low, and it failed its check on films. For about 55 bulk oxide glasses at room temperature, it gave a median 0.8 of the measured value, and 0.65 to 1.1 for eight in ten. About a quarter of those were measured as diffusivities, which we multiplied by our own heat capacities. For 19 oxide and nitride films the median was 0.8 too, but that range was 0.5 to 1.6, and it predicted the changes between one laboratory's films no better than assuming none. In–Zn and In–Ga–Zn oxides read 0.45 to 0.75, and no oxide of Hf or Zr could be checked. Other temperatures are nearly unchecked, and the cold values can be much lower still, as Si₃N₄'s was at 100 K.", "at_300_k_w_per_m_k": 0.631, "along_x_y_and_z_at_300_k_w_per_m_k": [0.602, 0.672, 0.62], "by_temperature_w_per_m_k": {"100 K": 0.359, "150 K": 0.469, "200 K": 0.543, "250 K": 0.594, "300 K": 0.631, "400 K": 0.677, "500 K": 0.704, "600 K": 0.72}}, "dielectric_response": {"method": "Perturbation theory in r²SCAN+rVV10 by our DFT code, on a shifted 2×2×2 mesh, with the ions' part from the harmonic modes at Γ. One soft mode can dominate that part in a cell.", "known_error": "These weren't themselves checked against measurements. In 356 oxide cells both constants were a median 2% above those of a method in VASP, whose static constant erred by about 25% against measured oxides. That one was 1.6 to 1.8 times too high for five of nine films with much La or Zr, and only 0.4 to 0.6 of the four highest measured constants, those of Nb₂O₅, SrTa₂O₆, LaLuO₃ and a bismuth borate.", "electronic_dielectric_constant": 3.66, "static_dielectric_constant": 12.5, "mean_born_charges_e": {"In": 3.23, "O": -1.93, "Si": 3.38, "Sn": 4.0}}, "run_times": ["r²SCAN+rVV10 relaxation, perturbation theory with a field and Allen–Feldman sums in our DFT code (98 atoms): 593 s on 16 vCPUs (AMD EPYC)."]}